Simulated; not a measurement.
{"formula": "LaHf2Co9", "space_group": "R-3m", "property": "magnetocrystalline anisotropy and orbital moments", "method": {"name": "r²SCAN with spin–orbit coupling, in the projected form, by second variation, summed by tetrahedra, without the spins' canting", "program": "dft", "known_error": "On 20 ferromagnetic metals in our tests, given their measured structures and orders, it had the measured easy direction for 16 and the anisotropy constant within a factor of two for 10, but another order can reverse its sign. r²SCAN has no unique form for spins that can tilt. On 60 random magnets with small cells, in the DFT code but with smearing, older PAW data and coarser k-meshes, the spin–orbit part in its multicollinear form, which we trust less, differed from the projected form's by a median of 21%, and had the other sign for 6."}, "notes": ["The anisotropy field is 2K/M, the magnetic hardness is √(K/μ₀M²), and the bound on the energy product is for a coercivity as large as that field.", "With so heavy an element, second variation can be a third off a self-consistent result.", "The anisotropy is for 0 K, and includes the dipolar energy. We haven't tested the orbital moments against measurements.", "An element's sites are numbered as they come in the structure.", "The remaining notes are on the crystal's structure and ground state.", "r²SCAN puts the magnetic metals Cr, Fe and Co too low in energy beside many of their compounds, so one that has been made can seem unstable, most of all where that element is among its competing phases.", "r²SCAN can give a metal moments that are too large, or that the real one lacks, and can choose the wrong order."], "structure": {"cell": {"a": 4.965, "c": 23.567}, "sites": [["La", "3a", 0, 0, 0], ["Hf", "6c", 0, 0, 0.1425], ["Co", "3b", 0, 0, 0.5], ["Co", "6c", 0, 0, 0.329], ["Co", "18h", 0.1658, 0.8342, 0.2469]], "relaxed_in": "r²SCAN", "starting_structure": "a calculated one from the Alexandria database"}, "values": {"anisotropy_constant_MJ_per_m3": 1.4, "anisotropy_energy_meV_per_magnetic_atom": 0.16, "easy_axis": "c", "direction_is_clear_of_the_k_point_error": true, "anisotropy_field_T": 4.3, "magnetic_hardness_parameter": 1.63, "bound_on_the_energy_product_kJ_per_m3": 132, "spin_magnetisation_T": 0.81, "orbital_moments_μB": {"spins along c": {"La": -0.019, "Hf": -0.045, "Co1": 0.115, "Co2": 0.11, "Co3": 0.09}, "spins along a": {"La": -0.019, "Hf": -0.041, "Co1": 0.085, "Co2": 0.084, "Co3": 0.095}}}, "ground_state": {"method": "r²SCAN", "program": "dft", "energy_above_hull_meV_per_atom": 80, "magnetic_order": "ferromagnetic"}, "notes_on_the_results": {"notes": ["Spin–orbit coupling is added to the collinear state by second variation. In r²SCAN the spin moments within atomic spheres are La −0.22, Hf −0.35, Co1 1.85, Co2 1.76, Co3 1.55 μB. The magnetic atoms are taken to be those of Co1, Co2 and Co3.", "The easy axis is c. Spins at right angles to it, along a, cost 0.163 meV per magnetic atom more, so K = 1.40 MJ/m³, to within about 0.07 from the k-points and how they are summed.", "In meV per magnetic atom, the energy along a less that along c is made of +0.137 from spin–orbit coupling in second variation with smearing, +0.017 from removing the smearing and +0.010 from the dipolar fields between the atoms (without a sample's shape). Half the change in each element's spin–orbit energy is La +0.007, Hf +0.053, Co +0.068. That splits what two elements cause together equally between them, and would add up to the first part if second order were exact.", "Orbital moments are means over a site's atoms, projected on orthogonalised (Löwdin) atomic orbitals, in second variation, and positive where parallel to the atom's spin.", "The dipolar part is summed over the spin density of the run without spin–orbit coupling. It leaves out each atom's field on itself, taking an atom to be all the points that lie nearest to it.", "In its projected form, r²SCAN sees the spin density only along the direction that is being tested, so a tilt of the spins away from that direction has no exchange field. Symmetry lets the spins cant when they lie along some of these directions. The projected form leaves out the energy of that canting, which can exceed the whole anisotropy, and reverse its sign.", "The finest k-mesh has 2,048 points. The directions' energies are summed on it by tetrahedra, which have no smearing but converge more slowly with the k-mesh. The density, the spin and orbital moments and the elements' shares have a Gaussian smearing of 0.1 eV. The PAW data and the cutoff, of 561 eV, are the defaults of the DFT code."]}, "run_times": {"this_property": ["r²SCAN single point (12 atoms, 256 k-points, spin-polarised): 58 s on 4 vCPUs (Intel Xeon).", "NumPy and SciPy, dipolar sum over the spin density: 10 s on 4 vCPUs (Intel Xeon).", "r²SCAN single point with force-theorem magnetic anisotropy, continued from the converged state (12 atoms, 256 k-points, 2,048-point k-mesh for the non-self-consistent bands, spin-polarised): 8.3 min on 4 vCPUs (Intel Xeon).", "Together these used 38 vCPU-minutes."]}}